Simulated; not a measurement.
{"formula": "KSnVO5", "space_group": "C2/c", "property": "effective masses", "method": {"name": "r²SCAN without spin–orbit coupling or phonons, as the bare bands' conductivity masses, averaged over each edge's carriers at 300 K", "program": "The DFT code and BoltzTraP2 26.3.1", "known_error": "We have no test on bands as narrow as its holes', whose masses depend strongly on the functional, and whose real carriers often hop as small polarons, while in our tests the electrons' masses of 12 semiconductors were 8% off HSE06's."}, "notes": ["A carrier's mass is the harmonic mean over directions.", "The distance to the next band is the least at one k-point, among the states within 0.1 eV of the edge.", "Coordinates of k are in the reciprocal axes of the conventional cell.", "The remaining notes are on the crystal's structure and ground state.", "In a chromate or an alkali metal's vanadate, the gap in r²SCAN can be too wide, as four were by 15 to 23% in our tests."], "caution": "Some of these results are doubtful; see the notes after them.", "structure": {"cell": {"a": 7.108, "b": 9.517, "c": 7.363, "beta": 114.14}, "sites": [["K", "4e", 0, 0.3352, 0.25], ["Sn", "4a", 0, 0, 0], ["V", "4e", 0, 0.6872, 0.25], ["O", "4e", 0, 0.0691, 0.25], ["O", "8f", 0.0907, 0.2047, 0.6169], ["O", "8f", 0.1917, 0.4204, 0.9053]], "relaxed_in": "r²SCAN", "starting_structure": "a calculated one from the Alexandria database"}, "values": {"electron_mass_mₑ": 1.1, "electron_masses_by_direction_mₑ": {"along c": 0.8, "along b": 1.1, "normal to the bc plane": 2.0}, "electron_density_of_states_mass_mₑ": 1.2, "effective_density_of_conduction_states_at_300_K_per_cm3": 3.2e+19, "conduction_bottom_at": "zone-boundary point k = (0, 1, 0)", "distance_to_the_next_conduction_band_eV": 0.89, "hole_mass_mₑ": 6.0, "hole_masses_by_direction_mₑ": {"along c": 2.5, "normal to the bc plane": 17, "along b": 21}, "hole_density_of_states_mass_mₑ": 10, "effective_density_of_valence_states_at_300_K_per_cm3": 8.4e+20, "valence_top_at": "zone-boundary point k = (0.5, 0.5, 0)", "distance_to_the_next_valence_band_eV": 0.23}, "ground_state": {"method": "r²SCAN", "program": "dft", "energy_above_hull_meV_per_atom": 33, "magnetic_order": "none"}, "notes_on_the_results": {"notes": ["The valence band comes within 0.02 eV of its top at the zone-boundary point k = (0, 1, 0) too.", "HSE06 puts a band edge in another valley, so the masses may differ from these."]}, "run_times": {"this_property": ["r²SCAN single point with band energies, 5 runs (16 atoms, 45 k-points): from 7 s (bands at 88 k-points) to 22 s (bands at 277 k-points) on 16 vCPUs, summing to 67 s.", "BoltzTraP2, band interpolation and Boltzmann transport (16 atoms, 5 bands, 541 irreducible k-points): 6 s on 4 vCPUs (AMD EPYC).", "Together these used 18 vCPU-minutes."]}}